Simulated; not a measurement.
{"formula": "FePSe", "space_group": "P2_1/c", "property": "elastic stiffness", "method": {"name": "r²SCAN, from the stresses under strains of about 1% with the atoms relaxed, at 0 K", "program": "dft", "known_error": "In our tests of r²SCAN on semiconductors and insulators without moments, the bulk modulus was typically 6% from the measured one (167 crystals), and the shear modulus 4%, mostly too high (57)."}, "notes": ["The constants are the independent ones, in Voigt's notation, with x along a and y in the plane of a and b.", "The first three moduli are a polycrystal's, as Hill's means of Reuss's and Voigt's bounds, and they give the sound speeds and the Debye temperature. The hydrostatic bulk modulus is a single crystal's, in the limit of zero pressure. The minimum conductivity is Cahill's estimate of what vibrations alone would carry in the same solid fully disordered, at high temperature, and isn't the crystal's.", "An elastically stable crystal can still have unstable vibrations.", "The remaining notes are on the crystal's structure and ground state.", "A crystal with this formula and space group has been made, but this one began from another, predicted structure, and needn't have the same arrangement of atoms.", "The gap in r²SCAN is typically 20 to 30% too narrow, by our tests."], "structure": {"cell": {"a": 5.763, "b": 5.688, "c": 5.766, "beta": 112.62}, "sites": [["Fe", "4e", 0.2159, 0.0103, 0.2088], ["P", "4e", 0.1481, 0.1393, 0.8312], ["Se", "4e", 0.3437, 0.6224, 0.1395]], "relaxed_in": "r²SCAN", "starting_structure": "a calculated one from the Open Quantum Materials Database"}, "values": {"bulk_modulus_GPa": 147, "shear_modulus_GPa": 126, "young_modulus_GPa": 293, "poisson_ratio": 0.17, "elastically_stable": true, "elastic_constants_GPa": {"C11": 311, "C12": 48.2, "C13": 65.6, "C22": 370, "C23": 52.7, "C33": 319, "C44": 120, "C55": 109, "C66": 135, "C15": -0.4, "C25": -11.7, "C35": -33.6, "C46": -25.9}, "density_g_per_cm3": 6.31, "hydrostatic_bulk_modulus_GPa": 146, "bulk_modulus_bounds_GPa": [146, 148], "shear_modulus_bounds_GPa": [123, 128], "universal_anisotropy_index": 0.24, "bulk_over_shear_modulus": 1.17, "young_moduli_along_x_y_z_GPa": [294, 357, 290], "linear_compressibilities_along_x_y_z_per_TPa": [2.38, 2.08, 2.41], "longitudinal_sound_speed_km_per_s": 7.06, "transverse_sound_speed_km_per_s": 4.46, "mean_sound_speed_km_per_s": 4.91, "debye_temperature_K": 599, "minimum_lattice_thermal_conductivity_W_per_m_K": 1.5}, "measured": ["Measured: density 6.2 g/cm³ (arsenopyrite type, 298 K, X-ray density)."], "ground_state": {"method": "r²SCAN", "program": "dft", "energy_above_hull_meV_per_atom": 3, "magnetic_order": "none"}, "run_times": {"this_property": ["r²SCAN relaxation in a fixed cell for the elastic constants, 8 runs (12 atoms, 5×5×5 k-mesh): from 11 s to 22 s (both of those: 5 steps) on 16 vCPUs, summing to 2.0 min."]}}